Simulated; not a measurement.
{"formula": "Bi2MgO5", "space_group": "Pbca", "property": "band gap", "method": {"name": "HSE06, without phonons or spin–orbit coupling, but for the values that name the coupling", "program": "dft", "known_error": "In our tests on 150 semiconductors to which it gave 1 to 4 eV, HSE06 missed the measured gap by 0.3 eV on average, and was up to about 1 eV too narrow in ionic ones."}, "notes": ["HSE06's band edges were sought on its k-mesh, at points where the ground state's bands lie at or near their edges, and where its own levels pointed to a narrower gap. So a place that symmetry doesn't fix is usually taken from those bands, and is only rough.", "The change that spin–orbit coupling makes to the gap is from HSE06 made self-consistent with it.", "Coordinates of k are in the reciprocal axes of the conventional cell."], "caution": "The crystal's structure or ground state is in some doubt; see the notes after the results.", "structure": {"cell": {"a": 5.506, "b": 16.031, "c": 10.122}, "sites": [["Bi", "8c", 0.1134, 0.2478, 0.137], ["Bi", "8c", 0.1042, 0.0648, 0.8834], ["Mg", "8c", -0.053, 0.5987, 0.1438], ["O", "8c", 0.0262, 0.6797, 0.6889], ["O", "8c", 0.1049, 0.5119, 0.7694], ["O", "8c", 0.1806, 0.6353, 0.0058], ["O", "8c", 0.1871, 0.5512, 0.4811], ["O", "8c", 0.3197, 0.1699, 0.2714]], "relaxed_in": "r²SCAN", "starting_structure": "a calculated one from the Materials Project"}, "values": {"band_gap_eV": 1.66, "gap_type": "indirect, but nearly direct", "valence_top_at": "near k = (0.2, 0, 0)", "conduction_bottom_at": "Γ", "least_direct_gap_eV": 1.68, "least_direct_gap_at": "Γ", "band_gap_with_spin_orbit_eV": 1.67, "least_direct_gap_with_spin_orbit_eV": 1.69}, "ground_state": {"method": "r²SCAN", "program": "dft", "energy_above_hull_meV_per_atom": 34, "band_gap_eV": 0.97, "band_gap_with_spin_orbit_eV": 0.98, "magnetic_order": "none"}, "notes_on_the_results": {"notes": ["At their nearest, the two edges' k-points lie 0.23 Å⁻¹ apart.", "The remaining notes are on the crystal's structure and ground state.", "The crystal's relaxation moved far from the starting structure."]}, "run_times": {"this_property": ["HSE06 single point with band energies, 2 runs (64 atoms): 43 s (6 k-points, bands at 1 k-point) and 71 s (8 k-points, bands at 5 k-points) on 32 vCPUs (AMD EPYC).", "HSE06+SOC single point with band energies (64 atoms, 6 k-points, bands at 1 k-point): 11 min on 32 vCPUs (Intel Xeon).", "Together these used 6.7 vCPU-hours."]}}